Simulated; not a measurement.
{"formula": "Bi2PdZrO6", "space_group": "C2", "property": "spin–orbit splittings at the band edges", "method": {"name": "r²SCAN with spin–orbit coupling", "program": "dft", "known_error": "In our tests on 11 semiconductors with no atom heavier than tellurium, r²SCAN's split-off energies were typically 5% under the measured ones (in Carrier and Wei, arXiv:cond-mat/0403409), while its gaps are usually too narrow, and its spin splittings have had only one test against measurement (Sakano et al., arXiv:1205.3005)."}, "notes": ["The bands, and so the gap, were made self-consistent with spin–orbit coupling, with no atom moved.", "Coordinates of k are in the reciprocal axes of the conventional cell.", "The remaining notes are on the crystal's structure and ground state.", "In our tests on compounds of Rh, Ir, Pd, Pt or Au with oxygen or a halogen, the gap in r²SCAN was typically 30 to 50% narrower than HSE06's, which may itself be too wide."], "caution": "Some of these results are doubtful; see the notes after them.", "structure": {"cell": {"a": 10.788, "b": 5.558, "c": 5.013, "beta": 109.64}, "sites": [["Bi", "4c", 0.2418, 0, 0.7317], ["Pd", "2a", 0, 0.9525, 0], ["Zr", "2b", 0, 0.4407, 0.5], ["O", "4c", 0.0864, 0.6979, 0.3004], ["O", "4c", 0.0894, 0.1953, 0.3003], ["O", "4c", 0.181, 0.3901, 0.813]], "relaxed_in": "r²SCAN", "starting_structure": "a calculated one from the Alexandria database"}, "values": {"r²SCAN_gap_without_the_coupling_eV": 1.42, "r²SCAN_gap_with_the_coupling_eV": 1.33, "valence_top_at": "near k = (0.47, 0.49, −0.01)", "conduction_bottom_at": "near k = (0, 0.53, 0.5)", "valence_spin_splitting_meV": 5, "valence_spin_splitting_coefficient_α_eV_Å": 0.08, "conduction_spin_splitting_meV": 64}, "ground_state": {"method": "r²SCAN", "program": "dft", "energy_above_hull_meV_per_atom": 109, "magnetic_order": "none"}, "notes_on_the_results": {"notes": ["r²SCAN's gap with the coupling, 1.33 eV, is well under HSE06's with spin–orbit coupling, 2.47, which can make the spin splittings many times too large.", "Without the coupling, neither edge is a threefold level that lies clear of the other bands, so no split-off energy is given.", "Spins at the valence edge: the band's two branches lie 4.9 meV apart. The edge lies 0.030 Å⁻¹ from the zone-boundary point k = (0.5, 0.5, 0), where time reversal makes them meet, and 1.0 meV higher than the band there. Near that point they part by 2αk, with a linear coefficient α of 0.08 eV Å roughly along [1 1 2] and under 0.05 across it. The spins mix Rashba's pattern with a radial one. Their component along any one axis makes up at most 86% of their squared length, with each direction of k weighted by its splitting squared. The points that are equivalent to it, or nearly, have other axes, and over them all the share is 69%. Rashba's pattern makes up 28% of the spins' squared length, with the same weights.", "Spins at the conduction edge: the band's two branches lie 64 meV apart, with their spins along [0 1 0]. The edge is a valley away from the k-points at which time reversal makes them meet, so it has no linear coefficient. Of such points the band comes nearest to the edge at the zone-boundary point k = (0.5, 0.5, −0.5), 68 meV higher, near which its branches part by 2αk, with α of 0.20 eV Å along [2 3 2], 0.10 roughly along [1 −2 −1], and next to nothing at right angles to both."]}, "run_times": {"this_property": ["r²SCAN+SOC single point with band energies (10 atoms, 72 k-points, with a search for the band edges over many further k-points): 24 s on 16 vCPUs (AMD EPYC)."]}}